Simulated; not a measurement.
{"formula": "Sr3ScZr2As6", "space_group": "C2/m", "property": "Bader charges", "method": {"name": "r²SCAN+rVV10, with Bader's analysis of the density", "program": "our DFT code", "known_error": "In our tests on over 100 crystals, our DFT code's and VASP's mean charges of an element differed by 0.01 e in the median, and by about 0.3 e at most, in perchlorates, where our DFT code's match a calculation with all the electrons."}, "notes": ["A Bader charge is not an oxidation state: in a salt it's usually smaller, and in an alloy it also counts how the atoms share the space.", "Our own script averages the atoms' charges, and gives any maximum of the density on a bond between two like atoms of a non-metal or metalloid to those atoms.", "Electrons between the atoms, as in an electride, count as an atom's unless the density has a maximum there."], "values": {"mean_charges_e": {"Sr": 1.39, "Sc": 1.68, "Zr": 1.83, "As": -1.59}, "mean_basin_volumes_Å3": {"Sr": 19.0, "Sc": 11.5, "Zr": 14.7, "As": 33.4}}, "structure": {"cell": {"a": 7.002, "b": 12.124, "c": 7.405, "beta": 108.36}, "sites": [["Sr", "2a", 0, 0, 0], ["Sr", "4g", 0, 0.3338, 0], ["Sc", "2d", 0, 0.5, 0.5], ["Zr", "4h", 0, 0.1669, 0.5], ["As", "4i", 0.2352, 0, 0.7118], ["As", "8j", 0.2384, 0.3323, 0.7119]], "relaxed_in": "r²SCAN+rVV10", "starting_structure": "a calculated one from the Alexandria database"}, "ground_state": {"method": "r²SCAN+rVV10", "program": "our DFT code", "energy_above_hull_meV_per_atom": 32, "magnetic_order": "none"}, "run_times": {"this_property": ["Our DFT code, r²SCAN+rVV10 single point with Bader charges (12 atoms, 288 k-points): 23 s on 16 vCPUs (AMD EPYC)."]}}